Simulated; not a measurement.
{"material": "amorphous Hf₆₄Zr₂₇Si₉ oxide", "family": "optical oxide films and glasses", "design": {"base": "Hf", "second": "Zr", "second_percent": 27, "third": "Si", "third_percent": 9, "fourth": null, "fourth_percent": 0}, "nominal_atomic_percent": {"Hf": 21.33, "O": 66.67, "Si": 3.0, "Zr": 9.0}, "method": "One cell of this glass, which learned potentials quenched from the melt and DFT then relaxed. One cell's values scatter about the glass's. Springs kept the hot anions from pairing. So fast a quench leaves more disorder than a real glass has, and the composition may really crystallise or unmix. VASP then calculated the cells in r²SCAN+rVV10 at one k-point, without spin. A cell counts as relaxed if no force is over 0.15 eV/Å. A learned potential proposes how the ions follow a strain or a field, and directions in which it slides are pinned. That can leave one cell's modulus a fifth too high. The moduli are Voigt's averages, an upper bound. Neighbours are counted within 1.32 times the cation's usual distance to its three nearest anions, and their means are over the cations. The mean bond length averages each kind of bond's median. The formation energy is from the elements' crystals and molecules, whose runs had their own cutoff and k-meshes, with no correction. The electrons' responses are plain r²SCAN's. The spectrum is of independent electrons on a finer mesh, with the empty bands raised by HSE06's shift. Tauc's line is fitted where α is 30,000 to 200,000 per cm, and no gap is given where it ends well below the cells' lowest transitions. The index is at 633 nm, from ε∞ in a finite field, with that spectrum's dispersion.", "check_against_measurements": {"summary": "Against measurements on dense films and bulk glasses of oxides and oxynitrides, this method's mean error, and its root-mean-square error in a change, were: density 1% low and 5% (45 cases); Young's modulus 18% low and 21% (29 cases); index 1% high and 3% (34 cases); dielectric constant κ 3% low and 37% (76 cases); Tauc gap 13% low and 23% (31 cases, and 1 with no value). Over amorphous materials of all sorts, they were 1% high and 2% for 50 bond lengths, and 1% high and 13% for 53 coordination numbers. No formation energy or thermal conductivity was compared.", "properties": {"density": {"bar": "met", "least_change_taken_as_resolved": "12%"}, "Young's modulus": {"bar": "missed, with an error in a change of 21% (23% among films), against a bar of 11% and 64% for predicting no change", "least_change_taken_as_resolved": "26%"}, "refractive index": {"bar": "missed, with an error in a change of 4.1% among films, against a bar of 3.5% and 19% for predicting no change", "least_change_taken_as_resolved": "7%"}, "dielectric constant κ": {"bar": "missed, with an error in a change of 37% (45% among films), against a bar of 15% and 90% for predicting no change", "least_change_taken_as_resolved": "57%"}, "Tauc gap": {"bar": "missed, with an error in a change of 23%, against a bar of 9% and 39% for predicting no change", "least_change_taken_as_resolved": "26%"}, "mean bond length": {"bar": "missed, with an error in a change of 2.7% among films, against a bar of 2% and 22% for predicting no change", "least_change_taken_as_resolved": "4%"}, "mean coordination number": {"bar": "missed, with an error in a change of 13% (15% among films), against a bar of 10% and 69% for predicting no change", "least_change_taken_as_resolved": "17%"}}}, "atoms_in_the_cell": {"Hf": 21, "O": 66, "Si": 3, "Zr": 9}, "density_g_per_cm3": 7.72, "youngs_modulus_gpa": 127.477, "mean_coordination": 6.152, "mean_bond_length_angstrom": 2.075, "formation_energy_ev_per_atom": -3.626, "static_dielectric_constant": 18.982, "refractive_index": 2.077, "tauc_gap_ev": 5.339, "bulk_modulus_gpa": 93.5, "shear_modulus_gpa": 50.079, "electronic_dielectric_constant": 4.188, "hse06_gap_between_levels_at_gamma_ev": 5.117, "failures": [], "structure_from_the_learned_potential": {"cubic_cell_side_angstrom": 10.762, "positions_angstrom": {"Hf": [[9.838, 6.303, 4.647], [3.746, 2.538, 5.663], [6.267, 1.926, 3.674], [7.053, 6.034, 8.786], [3.949, 3.339, 1.857], [8.769, 10.322, 3.337], [8.854, 3.321, 8.96], [4.149, 5.982, 10.384], [6.905, 7.764, 5.258], [0.983, 0.542, 4.289], [1.898, 6.786, 8.103], [3.938, 8.787, 2.334], [10.139, 8.728, 6.693], [2.332, 8.543, 5.194], [6.507, 0.688, 0.592], [7.552, 10.19, 8.34], [6.591, 4.643, 5.95], [2.252, 0.263, 7.46], [3.366, 5.608, 4.549], [8.479, 1.434, 6.042], [4.062, 9.265, 9.882]], "O": [[0.944, 10.033, 5.872], [2.383, 5.411, 9.526], [7.777, 2.797, 10.755], [10.687, 10.02, 10.234], [6.147, 7.269, 10.118], [3.821, 3.754, 10.551], [3.403, 9.584, 6.589], [10.681, 4.453, 4.755], [7.842, 6.309, 1.474], [5.535, 1.578, 9.84], [3.687, 7.628, 0.746], [7.312, 0.398, 4.555], [9.21, 8.095, 0.524], [0.453, 7.712, 5.094], [3.648, 7.511, 8.946], [2.725, 9.93, 1.08], [9.449, 3.844, 1.8], [6.885, 3.716, 2.42], [0.47, 0.857, 8.09], [5.469, 9.827, 8.537], [7.946, 1.53, 2.181], [0.765, 4.685, 0.785], [0.291, 7.166, 10.022], [4.637, 3.401, 3.94], [0.298, 1.672, 10.602], [0.973, 8.519, 7.869], [7.367, 9.96, 2.035], [2.555, 10.003, 3.711], [9.109, 8.581, 8.661], [7.766, 5.811, 4.432], [0.608, 5.549, 7.192], [1.862, 1.7, 5.782], [5.352, 5.883, 4.635], [9.803, 0.951, 4.58], [2.508, 4.174, 5.674], [4.806, 1.014, 4.79], [6.852, 0.98, 7.196], [5.259, 9.759, 0.772], [7.553, 4.232, 7.721], [10.737, 10.415, 2.558], [9.107, 10.43, 6.847], [2.871, 6.795, 6.185], [2.491, 2.926, 8.295], [8.685, 5.276, 9.819], [8.908, 1.142, 9.107], [5.291, 8.894, 4.786], [2.475, 2.21, 0.99], [0.03, 3.679, 8.95], [5.189, 1.671, 1.921], [7.34, 2.981, 5.08], [8.549, 8.538, 4.182], [4.1, 1.266, 7.27], [5.49, 4.902, 9.178], [1.049, 2.057, 2.955], [2.53, 4.533, 2.918], [7.516, 10.009, 10.33], [6.957, 9.075, 6.715], [6.502, 6.472, 6.907], [10.418, 6.138, 2.694], [2.738, 10.583, 9.304], [5.834, 7.693, 2.445], [5.013, 3.687, 6.782], [9.594, 2.856, 6.928], [8.979, 7.139, 6.315], [3.036, 7.388, 3.587], [4.801, 5.205, 1.534]], "Si": [[10.436, 0.705, 9.442], [10.101, 8.485, 9.96], [8.102, 3.05, 1.554]], "Zr": [[0.758, 3.668, 6.876], [6.41, 5.728, 2.697], [5.315, 10.338, 6.296], [0.547, 4.044, 2.824], [7.111, 8.301, 0.893], [9.859, 6.001, 0.718], [1.68, 3.476, 10.188], [1.327, 0.488, 1.227], [4.595, 2.903, 8.762]]}}, "structure_relaxed_by_dft": {"cubic_cell_side_angstrom": 10.709, "positions_angstrom": {"Hf": [[9.904, 5.997, 4.911], [3.717, 2.507, 5.668], [6.232, 1.95, 3.681], [7.088, 6.129, 8.698], [3.92, 3.334, 1.834], [8.776, 10.339, 3.341], [8.805, 3.388, 8.932], [4.148, 5.972, 10.294], [6.89, 7.756, 5.232], [1.011, 0.528, 4.229], [1.769, 6.741, 8.057], [3.972, 8.744, 2.394], [9.929, 8.688, 6.528], [2.247, 8.436, 5.157], [6.464, 0.681, 0.615], [7.464, 10.185, 8.333], [6.552, 4.664, 5.939], [2.181, 0.18, 7.418], [3.36, 5.543, 4.514], [8.422, 1.455, 6.02], [3.99, 9.214, 9.905]], "O": [[0.856, 9.95, 5.774], [2.367, 5.375, 9.411], [7.673, 2.84, 10.681], [10.599, 9.973, 10.034], [6.109, 7.264, 10.067], [3.827, 3.794, 10.483], [3.344, 9.488, 6.52], [10.651, 4.099, 4.76], [7.869, 6.297, 1.513], [5.507, 1.535, 9.799], [3.728, 7.584, 0.767], [7.29, 0.449, 4.533], [9.231, 8.055, 0.501], [0.392, 7.589, 5.04], [3.511, 7.516, 8.907], [2.784, 9.862, 1.072], [9.455, 3.758, 1.709], [6.903, 3.695, 2.448], [0.471, 1.023, 8.006], [5.407, 9.77, 8.528], [7.915, 1.499, 2.138], [0.805, 4.701, 0.78], [0.308, 7.12, 9.86], [4.583, 3.402, 3.931], [0.281, 1.678, 10.538], [0.859, 8.489, 7.728], [7.373, 9.84, 2.099], [2.57, 9.917, 3.695], [8.926, 8.461, 8.592], [7.784, 5.807, 4.45], [0.501, 5.506, 6.94], [1.834, 1.664, 5.762], [5.341, 5.838, 4.597], [9.788, 1.032, 4.556], [2.491, 4.132, 5.642], [4.781, 1.011, 4.778], [6.763, 1.014, 7.157], [5.27, 9.701, 0.809], [7.545, 4.327, 7.682], [10.708, 10.375, 2.517], [9.056, 10.449, 6.907], [2.819, 6.724, 6.147], [2.523, 2.959, 8.225], [8.674, 5.316, 9.807], [8.821, 1.204, 9.078], [5.273, 8.875, 4.715], [2.546, 2.157, 0.846], [0.044, 3.724, 8.887], [5.169, 1.683, 1.928], [7.304, 3.01, 5.071], [8.635, 8.72, 4.496], [4.023, 1.204, 7.26], [5.511, 4.942, 9.101], [1.211, 1.987, 2.852], [2.512, 4.506, 2.881], [7.52, 9.978, 10.32], [6.922, 9.062, 6.691], [6.385, 6.508, 6.855], [10.357, 5.945, 2.855], [2.62, 10.494, 9.284], [5.858, 7.648, 2.477], [5.005, 3.652, 6.757], [9.484, 2.889, 6.932], [8.899, 6.963, 6.406], [3.023, 7.32, 3.566], [4.818, 5.169, 1.526]], "Si": [[10.358, 0.755, 9.341], [10.031, 8.426, 9.811], [8.065, 3.026, 1.52]], "Zr": [[0.756, 3.536, 6.836], [6.412, 5.696, 2.703], [5.249, 10.28, 6.283], [0.545, 3.964, 2.804], [7.118, 8.263, 0.89], [9.848, 5.985, 0.781], [1.682, 3.485, 10.103], [1.373, 0.489, 1.151], [4.61, 2.914, 8.725]]}}, "run_times": ["melt and quench on the learned potential PET-MAD-S 1.6 (with VASP's single points, to correct its pressure), 6 runs (99 to 102 atoms): 3,005 to 9,600 s each on 4 vCPUs (AMD EPYC, Intel Xeon).", "r²SCAN+rVV10 relaxation in VASP, 6 runs (99 to 102 atoms): 366 to 2,588 s each on 16 vCPUs (AMD EPYC, Intel Xeon).", "r²SCAN response to a field in VASP, 4 runs (99 to 102 atoms): 2,023 to 4,869 s each on 16 vCPUs (AMD EPYC).", "r²SCAN+rVV10 force constants in VASP, 4 runs (99 to 102 atoms): 608 to 1,123 s each on 16 vCPUs (AMD EPYC).", "r²SCAN+rVV10 elastic constants in VASP, 6 runs (99 to 102 atoms): 1,065 to 5,858 s each on 16 vCPUs (AMD EPYC).", "HSE06 levels in VASP, 4 runs (99 to 102 atoms): 205 to 376 s each on 16 vCPUs (AMD EPYC).", "r²SCAN optical spectrum in VASP, 4 runs (99 to 102 atoms): 604 to 1,173 s each on 16 vCPUs (AMD EPYC)."]}